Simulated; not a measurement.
{"formula": "RbUV2O8", "space_group": "P-3m1", "property": "relaxed structure and formation energy", "method": {"name": "r²SCAN+U (U = 1 eV on uranium and 1 eV on V)", "program": "dft", "known_error": "On oxides and halides of Ce and uranium in our tests, it missed measured formation enthalpies by 0.04 eV per atom on average."}, "notes": ["A learned potential took the relaxation's first steps, and DFT finished it. No distortion of lower symmetry was looked for, except any that an order of spins or orbitals brings, so the crystal may be unstable against one.", "The values with spin–orbit coupling rest on a further run, with no atom moved and the spins started along c. All the others leave it out.", "The hull is built from a list of measured and predicted phases of these elements, in the same method. Most of those were relaxed by a learned potential and then loosely by DFT, which in a few left the potential's cell as it was.", "The energies of the metals with a U, and of O₂, F₂ and Cl₂, each have a shift that is fitted to measured formation enthalpies.", "A label such as O1 counts that element's sites, in the structure's order.", "The formation energy is relative to bcc Rb, uranium's fitted energy, V's fitted energy and O₂'s fitted energy.", "Our list of phases has no other structure of this formula, so none was compared.", "The moments on uranium are the spins alone, without the orbital moment, which opposes the spin and is usually as large or larger. The real moments on uranium, and their order, may be quite different, or they may vanish.", "Uranium has no stable isotope, so this crystal is radioactive.", "The formation energy isn't corrected for spin–orbit coupling.", "In our tests on UO₂, CeO₂ and CeF₃, the gap in r²SCAN+U was about 1 to 3 eV too narrow (against the measured gaps in Chen and Kaltsoyannis, J. Phys. Chem. C 126, 11426, 2022; Lukens et al., Chemical Science, 2023; and Itoh et al., Journal of Luminescence, 2009).", "With spin–orbit coupling a gap in r²SCAN+U is usually too narrow, so it needn't be nearer the real one than the gap without.", "r²SCAN+U can choose the wrong magnetic order, or give one to a crystal that really has none."], "caution": "Some of these results are doubtful; see the notes after them.", "values": {"formation_energy_eV_per_atom": -2.729, "energy_above_hull_meV_per_atom": 14, "band_gap_eV": 2.07, "gap_is_direct": false, "least_direct_gap_eV": 2.08, "density_g_per_cm3": 4.04, "volume_Å3_per_atom": 18.94, "magnetic_order": "ferromagnetic", "kind_of_order_is_decided_in_this_method": false, "net_moment_μB_per_formula_unit": 1.0, "band_gap_with_spin_orbit_eV": 1.8, "dimensions_of_bonding": 3, "is_polar": false, "nearest_neighbours_Å": {"V–O": 1.61, "U–O": 2.14, "Rb–O": 3.1}, "neighbours": {"Rb": "12 O (6 at 3.10 and 6 at 3.38 Å)", "U": "6 O at 2.14 Å [UO₆ octahedron]", "V": "4 O (1 at 1.61 and 3 at 1.75 Å) [VO₄ tetrahedron]", "O1": "1 V at 1.61 Å and 3 Rb at 3.38 Å", "O2": "1 V at 1.75 Å, 1 U at 2.14 Å and 1 Rb at 3.10 Å"}, "shortest_distances_of_other_pairs_Å": {"U–V": 3.84, "Rb–U": 3.89, "Rb–V": 3.92}, "lowest_mixture_of_other_formulas": [{"formula": "RbUVO6", "space_group": "P2_1/c", "share_of_atoms": 0.75, "formation_energy_eV_per_atom": -2.835, "structure_is_by_analogy": true}, {"formula": "VO2", "space_group": "P2_1/c", "share_of_atoms": 0.25, "formation_energy_eV_per_atom": -2.465, "structure_is_from": "our own calculations"}], "energy_above_that_mixture_meV_per_atom": 14}, "structure": {"cell": {"a": 5.808, "c": 7.78}, "sites": [["Rb", "1a", 0, 0, 0], ["U", "1b", 0, 0, 0.5], ["V", "2d", "1/3", "2/3", 0.2599], ["O", "2d", "1/3", "2/3", 0.0531], ["O", "6i", 0.169, 0.831, 0.3335]], "relaxed_in": "r²SCAN+U (U = 1 eV on uranium and 1 eV on V)", "before_relaxation": {"source": "a calculated one from the Alexandria database", "space_group": "P-3m1", "cell": {"a": 5.885, "c": 8.013}, "sites": [["Rb", "1a", 0, 0, 0], ["U", "1b", 0, 0, 0.5], ["V", "2d", "1/3", "2/3", 0.267], ["O", "2d", "1/3", "2/3", 0.0618], ["O", "6i", 0.1681, 0.8319, 0.339]]}}, "notes_on_the_results": {"notes": ["The lowest orders that were compared lie within 1 meV per magnetic atom of each other, so in this method the crystal would order only below about 10 K, if at all, unless other pairs of spins couple more strongly.", "Through its 6 O, U shares corners with 6 V. Through its 4 O, V shares corners with 3 U. That count leaves out Rb.", "The magnetic order is undecided, since the lowest states are too close to rank with confidence.", "Occupations of the f and d shells' natural orbitals, out of 1 for each spin, with U = 1 eV on uranium and 1 eV on V: U, majority 1.00, 0.21, 0.20 × 2, 0.09 × 2, 0.08 and minority 0.16 × 3, 0.08 × 2, 0.07, 0.00; V, 0.38, 0.34 × 2, 0.28 × 2 in both spins. These 5f orbitals are found without spin–orbit coupling, which would mix them, so the real states are combinations of them.", "The electrons with a U may settle in several states, and this is the lowest that a search found in this cell.", "The band gap is indirect, from K to A. Both edges of the gap belong to the majority spin. The least direct gap within one spin lies at A."]}, "run_times": {"relaxation_and_ground_state": ["The learned potential PET-OMat, first guess at the structure, which DFT may not use (12 atoms): 10 s on 4 vCPUs (AMD EPYC).", "r²SCAN+U single point, 9 runs: from 6 s (12 atoms, 36 k-points, spin-polarised, light settings) to 44 s (12 atoms, 48 k-points, spin-polarised) on 4 vCPUs, summing to 2.5 min.", "r²SCAN+U single point, 3 runs (spin-polarised): from 13 s (24 atoms, 24 k-points, light settings) to 21 s (24 atoms, 144 k-points) on 16 vCPUs, summing to 53 s.", "r²SCAN+U search for the lowest filling of the orbitals, 2 runs (12 atoms, 18 k-points, spin-polarised, light settings): 10 to 35 s each on 4 vCPUs.", "r²SCAN+U relaxation (12 atoms, 48 k-points, spin-polarised, 6 steps): 14 s on 16 vCPUs (AMD EPYC).", "r²SCAN+U single point with band energies, 2 runs (12 atoms, 288 k-points, spin-polarised): 20 s (bands at 39 k-points) and 20 s (bands at 11 k-points) on 16 vCPUs (Intel Xeon).", "r²SCAN+U single point with band energies (12 atoms, 36 k-points, bands at 11 k-points, spin-polarised): 20 s on 4 vCPUs (Intel Xeon).", "r²SCAN+U+SOC single point with band energies, 2 runs (12 atoms, 36 k-points): 25 s (bands at 11 k-points) and 2.0 min (with a search for the band edges over many further k-points) on 16 vCPUs.", "Together these used 82 vCPU-minutes."]}}